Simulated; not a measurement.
{"formula": "SrP3", "space_group": "C2/m", "property": "Seebeck coefficient against doping and temperature", "of": {"carriers": "holes"}, "method": {"name": "Boltzmann equation at a constant relaxation time, on HSE06's bands with spin–orbit coupling, as our own script fitted them to its levels and r²SCAN's", "program": "The DFT code and BoltzTraP2 26.3.1", "known_error": "In our tests on 16 doped crystals with gaps under 1 eV in r²SCAN, it missed 66 measured coefficients by 20 μV/K in the median, and nine in ten by under 70. Our checks add no k-points between the lines that a note describes, so a value can occasionally be off by several times what they show, above all where many bands cross near an edge, as in a supercell."}, "notes": ["Each mass is that of one parabolic band with as many holes and the same conductivity or Seebeck coefficient. Those are of the holes alone, and count the undoped crystal's own among them.", "While one sign of carrier conducts, the coefficient depends on how the relaxation time changes with energy, and not on its length. The second set of values has scattering in proportion to the density of states, which in doped crystals missed measurements by more, nearly always falling short, and sometimes had the wrong sign.", "The highest power factor is sought among the dopings of 10¹⁷ to 10²¹ per cm³ that give the coefficient the carriers' own sign, and leave the Fermi level within 0.5 eV of the gap.", "Doping only moves the Fermi level in the static crystal's bands, which is crude at 10²¹ per cm³. Phonon drag and polarons are left out, and whether the crystal can be so doped or so heated isn't calculated."], "caution": "Some of these results are doubtful; see the notes after them.", "values": {"net_doping_per_cm3": [1e+18, 1e+19, 1e+20, 1e+21], "seebeck_coefficient_microvolt_per_K": {"300 K": [563, 366, 176, 32], "600 K": [635, 437, 240, 57], "900 K": [485, 468, 272, 75]}, "seebeck_coefficient_with_scattering_by_density_of_states_microvolt_per_K": {"300 K": [523, 327, 145, 38], "600 K": [608, 411, 218, 64], "900 K": [263, 450, 260, 80]}, "seebeck_coefficient_by_axis_microvolt_per_K": {"best conducting": {"300 K": [566, 368, 179, 36], "600 K": [640, 442, 246, 61], "900 K": [544, 474, 277, 78]}, "second": {"300 K": [548, 350, 156, -14], "600 K": [601, 402, 203, 1], "900 K": [336, 424, 228, 23]}, "third": {"300 K": [590, 392, 195, -1], "600 K": [633, 436, 235, null], "900 K": [-232, 437, 262, null]}}, "conductivity_over_relaxation_time_1e18_per_ohm_m_s": {"300 K": [0.046, 0.46, 4.5, 34], "600 K": [0.041, 0.41, 4.0, 32], "900 K": [0.046, 0.37, 3.6, 29]}, "conductivity_over_relaxation_time_by_axis_1e18_per_ohm_m_s": {"best conducting": {"300 K": [0.11, 1.1, 11, 92], "600 K": [0.11, 1.1, 10, 87], "900 K": [0.12, 0.97, 9.5, 81]}, "second": {"300 K": [0.022, 0.21, 2.0, 7.0], "600 K": [0.016, 0.16, 1.5, 6.2], "900 K": [0.016, 0.12, 1.1, 5.4]}, "third": {"300 K": [0.0027, 0.027, 0.29, 1.9], "600 K": [0.0026, 0.026, 0.26, null], "900 K": [0.0062, 0.023, 0.23, null]}}, "undoped_seebeck_coefficient_microvolt_per_K": {"600 K": -183, "900 K": -145}, "undoped_seebeck_coefficient_with_scattering_by_density_of_states_microvolt_per_K": {"600 K": -620, "900 K": -381}, "undoped_seebeck_coefficient_by_axis_microvolt_per_K": {"best conducting": {"600 K": -5, "900 K": 7}, "second": {"600 K": -421, "900 K": -444}, "third": {"600 K": -876, "900 K": -547}}, "undoped_conductivity_over_relaxation_time_1e18_per_ohm_m_s": {"600 K": 0.00076, "900 K": 0.03}, "undoped_conductivity_over_relaxation_time_by_axis_1e18_per_ohm_m_s": {"best conducting": {"600 K": 0.0016, "900 K": 0.063}, "second": {"600 K": 0.00041, "900 K": 0.015}, "third": {"600 K": 0.00027, "900 K": 0.013}}, "undoped_carriers_of_each_sign_per_cm3": {"600 K": 7100000000000000.0, "900 K": 3.2e+17}, "fermi_level_below_the_valence_band_top_eV": {"300 K": [-0.11, -0.04, 0.03, 0.2], "600 K": [-0.27, -0.15, -0.02, 0.2], "900 K": [-0.44, -0.26, -0.08, 0.2]}, "conductivity_mass_in_electron_masses": {"300 K": [0.61, 0.61, 0.63, 0.84], "600 K": [0.68, 0.69, 0.7, 0.89], "900 K": [0.76, 0.76, 0.78, 0.97]}, "seebeck_mass_in_electron_masses": {"300 K": [1.7, 1.7, 1.7, 1.1], "600 K": [1.5, 1.5, 1.5, 0.96], "900 K": [1.3, 1.3, 1.3, 0.86]}, "highest_power_factor_over_relaxation_time_1e10_W_per_m_K2_s": {"300 K": 14, "600 K": 26, "900 K": 33}, "doping_at_that_power_factor_per_cm3": {"300 K": 1e+20, "600 K": 2e+20, "900 K": 3e+20}, "seebeck_coefficient_at_that_power_factor_microvolt_per_K": {"300 K": 158, "600 K": 174, "900 K": 183}, "gap_of_these_bands_eV": 0.96}, "structure": {"cell": {"a": 11.533, "b": 7.442, "c": 8.612, "beta": 103.82}, "sites": [["Sr", "4i", 0.0423, 0, 0.2401], ["Sr", "4i", 0.2933, 0, 0.7234], ["P", "4i", 0.3275, 0, 0.3396], ["P", "4i", 0.4154, 0, 0.1338], ["P", "8j", 0.0976, 0.263, 0.5235], ["P", "8j", 0.1513, 0.2476, 0.987]], "relaxed_in": "r²SCAN", "starting_structure": "a calculated one from the Materials Project"}, "ground_state": {"method": "r²SCAN", "program": "dft", "energy_above_hull_meV_per_atom": 0, "magnetic_order": "none"}, "notes_on_the_results": {"notes": ["The bands are r²SCAN's, corrected by a fit to HSE06's own levels at 37 k-points. Near the edges the fit misses a point that is left out of it by about 2 meV, on average.", "The bands have a gap of 0.96 eV, against a gap of 0.58 eV in r²SCAN with spin–orbit coupling. HSE06 was made self-consistent on a thin k-mesh, which can widen a narrow gap by about 0.05 eV.", "Within 0.3 eV of their top, the valence bands have maxima at Γ (one valley).", "The sums count the calculated bands' states within 1.2 eV of the band edges, with BoltzTraP2's limit on the Fermi function's argument (fd._FD_XMAX) set to 60. For the second set, our script finds the mean squared velocity at each energy in bins of 0.005 meV, on up to eight randomly shifted k-meshes.", "BoltzTraP2 interpolated the bands from 876 k-points that symmetry leaves distinct, and misses further points near the edges by about 1 meV. The crystal's lattice planes lie up to 8.4 Å apart, so each k-point near a band edge was put on a line of 16 across the zone, at right angles to those planes. As a check, the sums were repeated with lines of half as many, and with a Fourier series that is smoother from one line to the next, each time with other random shifts. That changes the given tables of Seebeck coefficients and conductivities by 1% or less, with a coefficient's size taken as at least 86 μV/K and at most 500. The values along an axis are null wherever it conducts under 2% as well as the best, since the fit's errors of a few meV can exceed the bands' own dispersion along it.", "The undoped crystal's own electrons and holes change the coefficient by 10 μV/K or more up to 10¹⁸ per cm³ at 900 K, and the second set's often at heavier doping and lower temperature too. Those values hang on the gap, and on giving electrons and holes the same relaxation time.", "The undoped values hang on the gap, and the coefficient above all on the assumption that electrons and holes have the same relaxation time. At 600 K they hold only for a perfect crystal, since a real one's defects can outnumber so few carriers. At 300 K so few carriers cross the gap that they aren't given.", "The values without an axis are for grains of all orientations side by side. In so low a symmetry the axes are the conductivity's principal ones, which are found anew at each doping and temperature. It can conduct under 5% as well along the third as it does at best, so the coefficient there is of little use, and a few carriers of the other sign can set it.", "The remaining notes are on the crystal's structure and ground state.", "At its size, the gap in r²SCAN is typically 20 to 40% too narrow, by our tests, and can be under half the real one."]}, "run_times": {"this_property": ["r²SCAN+SOC single point with band energies, 6 runs (16 atoms, 60 k-points): from 17 s (bands at 7 k-points) to 72 s (bands at 127 k-points) on 16 vCPUs, summing to 4.5 min.", "Gaussian-process model of a hybrid's correction to the bands, 3 runs: 2 s each on 4 vCPUs (AMD EPYC), summing to 6 s.", "HSE06+SOC single point with band energies, 2 runs (16 atoms, 16 k-points, light settings): 80 s (bands at 12 k-points) and 1.7 min (bands at 18 k-points) on 16 vCPUs (AMD EPYC).", "r²SCAN+SOC single point with band energies, 4 runs (16 atoms, 60 k-points): from 66 s to 2.4 min (both of those: bands at 114 k-points) on 16 vCPUs (Intel Xeon), summing to 7.0 min.", "BoltzTraP2, band interpolation and Boltzmann transport, 3 runs (16 atoms, 10 bands): from 21 s (720 irreducible k-points) to 26 s (876 irreducible k-points) on 4 vCPUs (Intel Xeon), summing to 71 s.", "BoltzTraP2, band interpolation and search for valleys (16 atoms, 10 bands, 425 irreducible k-points): 6 s on 4 vCPUs (Intel Xeon).", "Together these used 4.0 vCPU-hours."]}}